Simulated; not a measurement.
{"material": "amorphous SiO₂/largely crystalline HfO₂ with an oxide layer of 75% In and 25% Ge", "family": "dipole layers between amorphous silica and largely crystalline hafnia", "design": {"dopant": "Ge", "codopant": "In", "share": 75}, "added_cations_1e14_per_cm2": {"Ge": 1.81, "In": 5.44}, "method": "Learned potentials made this structure. NEP89 quenched the two films, and PET-MAD relaxed them, and then, with every mass set to 25 u, melted the middle of the stack at 5000 K, held it at 3200 K for 4.5 ps, cooled it to 1400 K in 9 ps and then to 100 K, and relaxed it. r²SCAN at 500 eV (PAW, Γ point, dipole correction) then relaxed it for up to 12 steps, towards 0.12 eV/Å. Atoms tagged 0 stayed where the potentials put them, and those tagged 2 moved as one body. The undoped stacks' and crystalline oxides' values were calculated beforehand in the DFT code, with the same PAW files. A threshold shift is the vacuum step of a blank, which is the same stack with a layer of HfO₂, less this stack's.", "check_against_measurements": "This method missed its check: for six elements, differences between mean shifts were 0.32 V off, where 0.25 was allowed and predicting no change gives 0.44. That supports a large change's direction, and not its size. The other quantities are unchecked. No measured shift was compared for Ge. No measured shift was compared for In.", "limits": "There is no silicon channel, gate metal or fixed charge, and the layer was put at the interface by hand. The potentials have no explicit long-range electrostatics. PET-MAD's energies favour large dipoles more than r²SCAN's do, so it probably exaggerates differences between layers. The slab's free faces can set its gap. The melt's height is fixed by an assumed volume for each oxide, which the added thickness mostly repeats.", "note": "This is one small glass. Its step scatters from glass to glass by 0.6 to 1.2 V, depending on the layer, so only the mean of many is a prediction. A state's shares are as the DFT code divides it among the atoms, and another division would give other shares.", "zero_of_the_shifts": "The blank only adds HfO₂ to HfO₂, which should shift nothing, yet its vacuum step lies 0.26 ± 0.05 V from that of the stack with no layer, for an unknown cause. So the zero of these shifts is unsure by about that much, and those from the blank were mostly more negative than the measured ones. This layer's mean shift is negative from the blank and positive from the stack with no layer, so the calculation doesn't show which way it moves a threshold.", "threshold_shift_of_all_cells_V": {"mean": -0.143, "standard_error": 0.076, "cells": 127, "mean_from_the_stack_with_no_layer": 0.118}, "r2SCAN": {"vacuum_step_hafnia_less_silica_eV": -1.068, "slab_gap_eV": 2.979, "highest_filled_state_shares": {"Si": 0.0, "O": 0.96, "Hf": 0.04, "In": 0.0, "Ge": 0.0}, "lowest_empty_state_shares": {"Si": 0.04, "O": 0.55, "Hf": 0.02, "In": 0.34, "Ge": 0.05}, "threshold_shift_V": -0.764, "largest_force_left_eV_per_angstrom": 0.106, "dopants": {"Ge": {"effective_coordination_number": 3.89, "oxygen_bond_angstrom": 1.766, "share_of_its_oxygens_on_Si": 0.14, "share_of_its_oxygens_on_Hf": 0.14}, "In": {"effective_coordination_number": 4.77, "oxygen_bond_angstrom": 2.124, "share_of_its_oxygens_on_Si": 0.41, "share_of_its_oxygens_on_Hf": 0.36}}, "Si_O_Si_bridges": 41, "oxygens_on_one_Si": 14, "O_O_bonds": 0}, "structure_from_the_learned_potentials": {"cell_angstrom": [10.5, 10.5, 29.0], "elements": "Si O O O O Si O Si O O O O O O O O Si O O O O Si Si O Si Si Si Si O O O O O O O O O Si O O O Si Si O O O Si O Si Si Si Si O O Si O O O O O O O Si Si O O Si Si O Si O O Hf O O O Hf O O Hf O Hf Hf Hf O O O Hf Hf Hf O O O O O O O O O O O Hf O Hf Hf O O O Hf Hf O Hf O Hf O O O O O Hf Hf O O O O O Hf O O O O Hf Hf O Hf O O O O O O O Hf Hf O In In O O O O O O O Ge O Ge O O In O O In In In", "tags": "111110011001101000000000011101110111111111001001100110110110101100000001212111111121211212121212122122221121111111212222212221112212211122221222111111111111111111111", "positions_angstrom": [[2.544, 9.75, 10.944], [7.556, 4.23, 14.602], [6.842, 7.767, 11.586], [2.603, 8.154, 10.69], [3.971, 10.36, 10.39], [8.188, 0.898, 6.776], [1.486, 5.811, 5.127], [4.065, 1.926, 15.183], [7.636, 1.799, 13.647], [5.612, 6.841, 7.123], [10.018, 4.666, 8.386], [8.551, 3.514, 10.491], [9.734, 5.448, 13.507], [2.063, 1.444, 7.747], [8.721, 9.103, 10.348], [3.98, 1.221, 5.798], [5.26, 0.381, 6.369], [0.76, 6.857, 7.442], [5.217, 0.581, 7.969], [10.128, 4.132, 5.88], [8.543, 2.496, 7.102], [6.962, 6.324, 7.922], [1.515, 7.2, 6.036], [6.756, 0.891, 5.964], [4.861, 9.972, 9.078], [2.304, 6.575, 10.902], [9.866, 2.491, 10.674], [8.697, 0.768, 13.004], [9.312, 0.175, 5.802], [5.111, 4.994, 14.34], [9.075, 5.974, 11.018], [3.688, 5.917, 11.373], [3.102, 7.544, 6.25], [9.939, 0.512, 14.048], [5.636, 2.572, 15.253], [2.147, 10.11, 12.459], [6.265, 9.472, 9.656], [10.007, 6.44, 12.262], [1.452, 10.394, 9.971], [10.389, 1.772, 9.276], [6.92, 5.496, 9.422], [7.25, 2.668, 14.929], [1.259, 4.335, 5.84], [4.125, 8.691, 8.384], [1.694, 5.794, 9.629], [7.865, 5.227, 7.056], [2.407, 1.551, 6.116], [9.503, 7.975, 12.549], [7.136, 7.648, 15.464], [0.943, 5.465, 8.263], [9.067, 4.085, 7.135], [7.737, 9.166, 9.07], [6.815, 6.818, 14.026], [0.387, 9.993, 7.666], [8.163, 8.64, 11.813], [3.345, 2.105, 13.764], [1.448, 0.438, 5.421], [7.856, 9.925, 12.74], [3.868, 8.572, 17.851], [7.754, 7.709, 8.355], [0.616, 3.187, 11.46], [8.077, 10.421, 8.121], [7.821, 4.976, 10.713], [6.616, 5.215, 13.742], [0.643, 8.482, 5.483], [5.111, 9.277, 6.044], [0.287, 9.986, 6.043], [4.492, 8.036, 6.928], [2.027, 2.975, 5.383], [0.948, 0.635, 8.667], [1.867, 4.512, 7.343], [1.088, 6.505, 11.986], [8.513, 9.704, 22.335], [0.805, 9.74, 19.494], [4.633, 9.697, 23.821], [6.137, 2.706, 19.914], [7.594, 2.518, 18.368], [6.21, 4.226, 17.803], [3.293, 6.063, 16.286], [2.179, 6.078, 18.438], [5.984, 6.299, 19.513], [4.696, 8.106, 19.729], [0.679, 0.942, 23.432], [2.364, 2.679, 18.437], [7.398, 0.955, 22.052], [8.712, 6.15, 20.224], [8.954, 7.603, 18.118], [5.93, 0.95, 23.445], [7.675, 6.034, 18.386], [3.27, 6.188, 22.341], [3.632, 9.708, 20.334], [1.824, 9.69, 23.859], [3.455, 2.991, 16.295], [4.633, 6.191, 23.822], [3.438, 6.336, 20.056], [1.825, 6.187, 23.859], [0.648, 9.806, 16.05], [7.078, 6.203, 23.873], [1.828, 2.688, 23.858], [0.727, 6.175, 19.879], [4.683, 4.447, 21.857], [0.681, 7.94, 23.436], [4.679, 0.945, 21.86], [0.68, 4.44, 23.435], [10.113, 0.85, 19.759], [0.857, 2.556, 19.895], [4.636, 2.699, 23.814], [8.618, 8.188, 15.281], [4.773, 4.572, 16.361], [10.116, 8.004, 19.72], [1.904, 4.992, 14.193], [4.944, 0.925, 19.75], [10.377, 5.663, 16.303], [10.198, 4.336, 19.744], [9.926, 0.954, 21.848], [3.597, 2.723, 20.147], [9.93, 7.948, 21.852], [4.683, 7.939, 21.863], [9.883, 9.703, 23.806], [5.93, 4.45, 23.447], [8.516, 6.203, 22.34], [1.193, 7.772, 17.932], [7.401, 7.951, 22.055], [7.079, 2.701, 23.867], [7.076, 9.701, 23.864], [6.096, 1.186, 17.874], [5.05, 4.41, 19.746], [8.131, 2.292, 16.205], [2.152, 0.94, 22.044], [9.884, 6.198, 23.814], [8.771, 2.638, 20.187], [8.514, 2.704, 22.336], [3.269, 9.691, 22.342], [8.907, 9.664, 20.279], [5.215, 9.996, 17.091], [3.554, 0.831, 18.304], [9.928, 4.452, 21.851], [2.156, 7.938, 22.051], [7.4, 4.456, 22.056], [2.152, 4.439, 22.046], [3.718, 4.51, 18.245], [9.886, 2.7, 23.808], [5.932, 7.947, 23.45], [3.268, 2.691, 22.337], [1.266, 7.578, 14.743], [2.022, 9.831, 17.783], [5.092, 7.102, 12.265], [8.76, 4.325, 18.287], [9.034, 1.069, 18.11], [6.82, 4.991, 12.104], [5.9, 9.59, 19.158], [6.186, 8.917, 15.796], [4.097, 0.406, 15.68], [3.79, 7.568, 13.768], [2.717, 6.567, 14.66], [1.19, 4.351, 18.217], [0.182, 4.835, 14.866], [1.139, 1.382, 17.533], [9.288, 1.297, 11.615], [0.954, 9.48, 13.952], [0.239, 3.066, 14.801], [6.79, 6.508, 16.592], [10.253, 7.761, 16.363], [10.064, 1.259, 16.155], [1.66, 2.988, 13.165]]}, "structure_after_r2SCAN": {"cell_angstrom": [10.5, 10.5, 29.0], "elements": "Si O O O O Si O Si O O O O O O O O Si O O O O Si Si O Si Si Si Si O O O O O O O O O Si O O O Si Si O O O Si O Si Si Si Si O O Si O O O O O O O Si Si O O Si Si O Si O O Hf O O O Hf O O Hf O Hf Hf Hf O O O Hf Hf Hf O O O O O O O O O O O Hf O Hf Hf O O O Hf Hf O Hf O Hf O O O O O Hf Hf O O O O O Hf O O O O Hf Hf O Hf O O O O O O O Hf Hf O In In O O O O O O O Ge O Ge O O In O O In In In", "tags": "111110011001101000000000011101110111111111001001100110110110101100000001212111111121211212121212122122221121111111212222212221112212211122221222111111111111111111111", "positions_angstrom": [[2.548, 9.732, 10.926], [7.612, 4.067, 14.487], [6.945, 7.619, 11.464], [2.569, 8.142, 10.655], [3.97, 10.354, 10.384], [8.188, 0.898, 6.776], [1.486, 5.811, 5.127], [4.179, 1.722, 15.012], [7.67, 1.659, 13.484], [5.612, 6.841, 7.123], [10.018, 4.666, 8.386], [8.546, 3.429, 10.395], [9.786, 5.272, 13.376], [2.063, 1.444, 7.747], [8.783, 9.052, 10.288], [3.98, 1.221, 5.798], [5.26, 0.381, 6.369], [0.76, 6.857, 7.442], [5.217, 0.581, 7.969], [10.128, 4.132, 5.88], [8.543, 2.496, 7.102], [6.962, 6.324, 7.922], [1.515, 7.2, 6.036], [6.756, 0.891, 5.964], [4.861, 9.972, 9.078], [2.369, 6.547, 10.85], [9.848, 2.415, 10.608], [8.727, 0.617, 12.87], [9.312, 0.175, 5.802], [5.156, 4.8, 14.19], [9.12, 5.873, 10.928], [3.787, 5.917, 11.233], [3.102, 7.544, 6.25], [9.977, 0.323, 13.882], [5.738, 2.394, 15.126], [2.141, 10.07, 12.446], [6.271, 9.474, 9.665], [10.076, 6.292, 12.168], [1.457, 10.423, 9.98], [10.367, 1.758, 9.192], [6.92, 5.465, 9.384], [7.346, 2.497, 14.794], [1.259, 4.335, 5.84], [4.125, 8.691, 8.384], [1.738, 5.769, 9.594], [7.865, 5.227, 7.056], [2.407, 1.551, 6.116], [9.612, 7.858, 12.446], [7.25, 7.434, 15.307], [0.943, 5.465, 8.263], [9.067, 4.085, 7.135], [7.739, 9.163, 9.062], [6.87, 6.626, 13.879], [0.387, 9.993, 7.666], [8.243, 8.508, 11.724], [3.501, 1.969, 13.584], [1.448, 0.438, 5.421], [7.883, 9.768, 12.657], [4.042, 8.302, 17.652], [7.754, 7.709, 8.355], [0.598, 3.076, 11.413], [8.077, 10.421, 8.121], [7.844, 4.896, 10.628], [6.657, 5.023, 13.611], [0.643, 8.482, 5.483], [5.111, 9.277, 6.044], [0.287, 9.986, 6.043], [4.492, 8.036, 6.928], [2.027, 2.975, 5.383], [0.948, 0.635, 8.667], [1.867, 4.512, 7.343], [1.161, 6.389, 11.932], [8.771, 9.444, 22.135], [1.019, 9.509, 19.271], [4.89, 9.437, 23.621], [6.366, 2.448, 19.746], [7.78, 2.272, 18.188], [6.395, 3.969, 17.624], [3.385, 5.808, 16.129], [2.382, 5.845, 18.259], [6.202, 6.039, 19.334], [4.914, 7.85, 19.524], [0.936, 0.682, 23.232], [2.555, 2.434, 18.221], [7.656, 0.695, 21.852], [8.939, 5.878, 20.017], [9.11, 7.376, 17.953], [6.188, 0.69, 23.246], [7.872, 5.78, 18.198], [3.528, 5.928, 22.141], [3.882, 9.457, 20.138], [2.081, 9.43, 23.66], [3.574, 2.769, 16.141], [4.89, 5.932, 23.623], [3.654, 6.102, 19.867], [2.083, 5.927, 23.66], [0.714, 9.557, 15.873], [7.336, 5.944, 23.674], [2.086, 2.429, 23.659], [0.941, 5.931, 19.694], [4.94, 4.187, 21.658], [0.939, 7.68, 23.236], [4.937, 0.685, 21.66], [0.938, 4.18, 23.235], [10.312, 0.603, 19.562], [1.073, 2.292, 19.67], [4.894, 2.439, 23.615], [8.743, 7.93, 15.107], [4.92, 4.344, 16.213], [10.332, 7.764, 19.521], [1.977, 4.754, 14.03], [5.14, 0.672, 19.548], [10.406, 5.403, 16.15], [10.406, 4.093, 19.538], [10.183, 0.694, 21.648], [3.829, 2.46, 19.925], [10.188, 7.689, 21.653], [4.941, 7.68, 21.663], [10.141, 9.444, 23.606], [6.187, 4.19, 23.248], [8.774, 5.943, 22.141], [1.358, 7.523, 17.744], [7.659, 7.692, 21.855], [7.336, 2.441, 23.668], [7.333, 9.441, 23.665], [6.269, 0.945, 17.686], [5.272, 4.142, 19.558], [8.259, 2.087, 16.031], [2.41, 0.68, 21.844], [10.142, 5.938, 23.614], [9.0, 2.371, 19.992], [8.772, 2.444, 22.137], [3.526, 9.431, 22.142], [9.132, 9.41, 20.074], [5.35, 9.772, 16.9], [3.734, 0.555, 18.106], [10.185, 4.192, 21.652], [2.414, 7.679, 21.851], [7.658, 4.197, 21.857], [2.41, 4.18, 21.846], [3.915, 4.286, 18.073], [10.144, 2.44, 23.608], [6.189, 7.687, 23.25], [3.526, 2.432, 22.137], [1.332, 7.317, 14.593], [2.188, 9.581, 17.527], [5.193, 7.016, 12.2], [8.943, 4.067, 18.107], [9.234, 0.836, 17.898], [6.845, 4.839, 11.986], [6.103, 9.324, 18.91], [6.319, 8.716, 15.59], [4.227, 0.197, 15.479], [3.857, 7.39, 13.689], [2.795, 6.318, 14.513], [1.388, 4.121, 18.017], [0.254, 4.611, 14.703], [1.36, 1.158, 17.26], [9.271, 1.171, 11.473], [0.886, 9.193, 13.775], [0.302, 2.839, 14.634], [6.908, 6.295, 16.435], [10.371, 7.503, 16.213], [10.211, 1.048, 15.968], [1.73, 2.701, 13.034]]}, "run_times": ["melt and quench of 2 cells with the learned potential PET-MAD, 64 runs (165 atoms): 2,403 to 6,592 s each on 4 vCPUs (AMD EPYC, Intel Xeon).", "r²SCAN relaxation, 128 runs (165 atoms): 144 to 1,420 s each on 16 vCPUs (AMD EPYC, Intel Xeon).", "HSE06 single point, 4 runs (165 atoms): 436 to 690 s each on 16 vCPUs (AMD EPYC, Intel Xeon)."]}